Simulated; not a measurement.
{"material": "BaPd5", "space_group": "P6/mmm (191)", "method": "Plane-wave PAW DFT in our DFT code, on a perfect, fully ordered crystal, which may really be disordered, or stable only at another pressure or temperature. The main method, r²SCAN, relaxed it at 0 K within its space group, and searched its primitive cell for a lower electronic or magnetic state. Its Fermi surface is in r²SCAN, PBEsol, LAK (the meta-GGA of Lebeda, Aschebrock and Kümmel), HSE06 and r²SCAN with spin–orbit coupling, all from that structure and any moments, with no further search. Spin–orbit coupling is left out unless it's named. The interpolated bands were cut into sheets at a row of energies, for a thermal mean at 295 K, and Chambers's formula was summed over the electrons' semiclassical orbits on them, without magnetic breakdown. Except in any section on phonons, the scattering isn't calculated. Every state is assumed to have either the same mean free path λ or the same relaxation time, whose size then cancels from the weak-field Hall coefficient. In r²SCAN, PBEsol, LAK, HSE06 and r²SCAN with spin–orbit coupling the sheets are the program's coarser ones, since the run with the usual ones failed. The Hall tensors for assumed scattering in r²SCAN, PBEsol, LAK, HSE06 and r²SCAN with spin–orbit coupling, at 295 K, and any bands' parts of them, come instead from further runs, in which our own code summed the weak-field limit of Chambers's formula over the sheets' triangles, with no orbits. Those sheets were cut at the usual accuracy, though in PBEsol, LAK, HSE06 and r²SCAN with spin–orbit coupling without the program's optional refinement.", "definitions": "The Hall tensor R is that of E = (R B) × J, and is negative for electrons. Its mean is a third of its trace. The Hall density is 1/|eR|, from that mean, and counts the carriers only for a single round pocket. ρλ is the resistivity times an equal path, and its mean is that of the mean conductivity. The Hall mobility is the size of the mean R over the mean resistivity, so in an anisotropic metal it mixes directions. It's left out where the anisotropy is extreme, or puts it above the mobility for every choice of axes. The ballistic conductance is per area of the named plane. x lies along a, y in the plane of a and b, and z at right angles to both.", "tests": "Our tests, as shares of a Hall tensor's largest component (or of 0.5e-10 m³/C, if that is more), for assumed scattering: in the main method, finer meshes and sheets moved about 4,000 metals' tensors at 0 K by a median 0.3%, about one in 100 by over 10%, and the worst by 56%. Our own sum over the triangles stands in for the orbits where the usual sheets failed, where ρλ differs over tenfold between directions, or where the tensors at 0 and 295 K lie very far apart. In PBEsol, VASP with BoltzTraP2 repeated 131 cells of up to 8 atoms within a median 2.5% for equal paths and 5% for equal times, though a tenth were over about 20% off, and the worst 73%. The finer settings moved the mean transverse magnetoresistance at 100 T nm by a median 0.3% of itself and up to 20%, where it's over 0.001%. HSE06's k-mesh is twice as coarse as the others', and neither it nor the phonons' meshes were tested.", "lab_check": "Our Hall coefficients missed their lab check, which was fixed beforehand for equal paths. In 15 nonmagnetic compounds at room temperature, two of them silicides and none an aluminide, the main method's differed from the measured ones by a median 59%, with one sign wrong, and 5 of 14 elements' signs were wrong too. For equal times the compounds' differed by 57%, with no sign wrong. With the phonons' own scattering they differed by 39%, with no sign wrong, in the 14 that gave a value. Most of the measurements are of films or were read off figures, and three doubtful ones were left out. Other studies of three of our worst misses, which we looked for only afterwards, differ from those used by up to tenfold and lie nearer to ours, so these figures may overstate our errors up to twofold.", "series": ["The Ba–Pd system: Hall coefficients", "Crystals in P6/mmm with 2+3 Pd and 1 X in the primitive cell: Hall coefficients", "Crystals in P6/mmm with 1 Ba and 2+3 X in the primitive cell: Hall coefficients"], "doubts": ["Some of these results are doubtful; see the notes after them."], "with_the_phonons'_scattering": "Its phonons weren't calculated, so its stability is unchecked too.", "Hall_coefficient_at_295_K_for_assumed_scattering_1e-10_m3_C": {"r²SCAN": {"equal_mean_free_paths": {"field along a": 0.591, "field along c": 3.78, "mean": 1.65}, "equal_relaxation_times": {"field along a": -0.967, "field along c": 1.84, "mean": -0.03}}, "PBEsol": {"equal_mean_free_paths": {"field along a": 0.544, "field along c": 3.62, "mean": 1.57}, "equal_relaxation_times": {"field along a": -0.467, "field along c": 1.95, "mean": 0.339}}, "LAK": {"equal_mean_free_paths": {"field along a": 0.59, "field along c": 3.32, "mean": 1.5}, "equal_relaxation_times": {"field along a": -1.85, "field along c": 1.17, "mean": -0.845}}, "HSE06": {"equal_mean_free_paths": {"field along a": 0.676, "field along c": 3.74, "mean": 1.7}, "equal_relaxation_times": {"field along a": -1.99, "field along c": 1.66, "mean": -0.772}}, "r²SCAN with spin–orbit coupling": {"equal_mean_free_paths": {"field along a": 0.587, "field along c": 4.01, "mean": 1.73}, "equal_relaxation_times": {"field along a": -1.08, "field along c": 1.8, "mean": -0.117}}}, "its_mean_for_equal_paths": {"sign": "All 5 methods with a value have it positive, though they share that assumption.", "range_across_methods_1e-10_m3_C": 0.23, "as_percent_of_their_mean_size": 14.0, "equal_times_give_the_opposite_sign_in": ["LAK", "HSE06", "r²SCAN with spin–orbit coupling"]}, "from_that_mean": {"r²SCAN": {"sign": "as of holes", "Hall_density_1e22_per_cm3": 3.78, "Hall_density_per_atom": 0.73, "Hall_mobility_for_each_nm_of_path_cm2_V_s": 1.46}, "PBEsol": {"sign": "as of holes", "Hall_density_1e22_per_cm3": 3.98, "Hall_density_per_atom": 0.769, "Hall_mobility_for_each_nm_of_path_cm2_V_s": 1.42}}, "by_band_in_r²SCAN_for_equal_paths": {"about": "The bands near the Fermi level, upwards in energy, but for those with next to no part. Two that a screw axis sticks together on a face of the zone count as one.", "bands": [{"percent_of_the_conductivity": 3.1, "part_of_the_mean_Hall_coefficient_1e-10_m3_C": 0.349}, {"percent_of_the_conductivity": 6.2, "part_of_the_mean_Hall_coefficient_1e-10_m3_C": 0.668}, {"percent_of_the_conductivity": 46.0, "part_of_the_mean_Hall_coefficient_1e-10_m3_C": 2.52}, {"percent_of_the_conductivity": 44.7, "part_of_the_mean_Hall_coefficient_1e-10_m3_C": -1.89}]}, "magnetoresistance": {"about": "The rise of the resistivity in a field, in % and to no finer than 0.001, for equal paths. It depends only on the field times the path. A mean is over fields and currents along x, y and z. These values have no lab check.", "transverse_mean": {"r²SCAN": {"100 T nm": 2.1, "1000 T nm": 43.0}, "PBEsol": {"100 T nm": 2.1, "1000 T nm": 45.0}, "LAK": {"100 T nm": 2.2, "1000 T nm": 43.0}, "HSE06": {"100 T nm": 2.1, "1000 T nm": 45.0}, "r²SCAN with spin–orbit coupling": {"100 T nm": 1.9, "1000 T nm": 42.0}}, "longitudinal_mean": {"r²SCAN": {"100 T nm": 1.1, "1000 T nm": 16.0}, "PBEsol": {"100 T nm": 1.0, "1000 T nm": 17.0}, "LAK": {"100 T nm": 1.1, "1000 T nm": 16.0}, "HSE06": {"100 T nm": 1.1, "1000 T nm": 16.0}, "r²SCAN with spin–orbit coupling": {"100 T nm": 0.89, "1000 T nm": 15.0}}, "in_r²SCAN_at_100_T_nm": {"field along x": {"current along x": 1.3, "current along y": 2.6, "current along z": 1.4}, "field along y": {"current along x": 2.6, "current along y": 1.3, "current along z": 1.4}, "field along z": {"current along x": 2.3, "current along y": 2.3, "current along z": 0.53}}}, "Fermi_surface": {"r²SCAN": {"rho_lambda_1e-16_ohm_m2": {"along a": 14.3, "along c": 8.03, "mean": 11.3}, "mean_speed_1e5_m_s": 4.06, "ballistic_conductance_1e15_S_m2": {"(0001)": 0.765, "(10-10)": 0.533, "(11-20)": 0.536, "(10-11)": 0.736}}, "PBEsol": {"rho_lambda_1e-16_ohm_m2": {"along a": 13.9, "along c": 7.86, "mean": 11.1}, "mean_speed_1e5_m_s": 3.86, "ballistic_conductance_1e15_S_m2": {"(0001)": 0.785, "(10-10)": 0.55, "(11-20)": 0.554, "(10-11)": 0.753}}, "LAK": {"rho_lambda_1e-16_ohm_m2": {"along a": 14.9, "along c": 8.34, "mean": 11.8}, "mean_speed_1e5_m_s": 4.07, "ballistic_conductance_1e15_S_m2": {"(0001)": 0.733, "(10-10)": 0.507, "(11-20)": 0.51, "(10-11)": 0.708}}, "HSE06": {"rho_lambda_1e-16_ohm_m2": {"along a": 16.3, "along c": 8.63, "mean": 12.6}, "mean_speed_1e5_m_s": 5.18, "ballistic_conductance_1e15_S_m2": {"(0001)": 0.701, "(10-10)": 0.464, "(11-20)": 0.463, "(10-11)": 0.669}}, "r²SCAN with spin–orbit coupling": {"rho_lambda_1e-16_ohm_m2": {"along a": 14.8, "along c": 8.12, "mean": 11.6}, "mean_speed_1e5_m_s": 3.94, "ballistic_conductance_1e15_S_m2": {"(0001)": 0.755, "(10-10)": 0.517, "(11-20)": 0.52, "(10-11)": 0.721}}}, "at_0_K": {"Hall_coefficient_1e-10_m3_C": {"r²SCAN": {"equal_mean_free_paths": {"field along a": 1.55, "field along c": 4.83, "mean": 2.64}, "equal_relaxation_times": {"field along a": -0.606, "field along c": 2.25, "mean": 0.346}}}, "largest_change_of_a_component_with_finer_meshes_and_sheets_in_r²SCAN": {"equal_mean_free_paths": {"1e-10_m3_C": 0.005, "percent_of_the_largest_component": 0.1}, "equal_relaxation_times": {"1e-10_m3_C": 0.008, "percent_of_the_largest_component": 0.4}}}, "copper_calculated_likewise": {"Hall_coefficient_at_295_K_1e-10_m3_C": {"with_the_phonons'_scattering": {"r²SCAN": -0.399, "PBEsol": -0.389, "RPBE": -0.477}, "equal_mean_free_paths": {"r²SCAN": -0.357, "PBEsol": -0.358, "LAK": -0.35, "HSE06": -0.375}, "equal_relaxation_times": {"r²SCAN": -0.452, "PBEsol": -0.453, "LAK": -0.444, "HSE06": -0.472}}, "transverse_magnetoresistance_at_100_T_nm_percent": {"r²SCAN": 0.027, "PBEsol": 0.027, "LAK": 0.027, "HSE06": 0.028}}, "structure_in_r²SCAN": {"conventional_cell": {"lengths_A": [5.5436, 5.5436, 4.3589], "angles_deg": [90.0, 90.0, 120.0]}, "primitive_vectors_A": [[5.5436, 0.0, 0.0], [-2.7718, 4.8009, 0.0], [0.0, 0.0, 4.3589]], "fractional_sites": [["Ba", 0.0, 0.0, 0.0], ["Pd", 0.3333, 0.6667, 0.0], ["Pd", 0.6667, 0.3333, 0.0], ["Pd", 0.5, 0.0, 0.5], ["Pd", 0.0, 0.5, 0.5], ["Pd", 0.5, 0.5, 0.5]]}, "notes_on_the_results": {"doubts": ["In HSE06 the program warned of a possible lower state, with a gap or unpaired spins, though true metals can get that warning too. None was searched for.", "For a field along at least one axis, the Hall coefficient's sign depends on the scattering."]}, "run_times": ["r²SCAN relaxation of the crystal, with a search for lower electronic states, in our DFT code (6 atoms): 99 s on 32 vCPUs (Intel Xeon).", "r²SCAN Fermi sheets at 295 K, with their orbits in a magnetic field, in our DFT code, in which at least one calculation stopped for want of memory: 54 s on 16 vCPUs (Intel Xeon).", "r²SCAN Fermi sheets at 295 K, with their orbits in a magnetic field, in our DFT code (6 atoms): 69 s on 16 vCPUs (Intel Xeon).", "r²SCAN Fermi sheets at 0 K, with their orbits in a magnetic field, in our DFT code, 2 runs (6 atoms): 52 to 66 s each on 16 vCPUs (AMD EPYC 9755, Intel Xeon).", "PBEsol Fermi sheets at 295 K, with their orbits in a magnetic field, in our DFT code, in which at least one calculation stopped for want of memory: 24 s on 16 vCPUs (AMD EPYC).", "PBEsol Fermi sheets at 295 K, with their orbits in a magnetic field, in our DFT code (6 atoms): 46 s on 16 vCPUs (AMD EPYC 9755).", "LAK Fermi sheets at 295 K, with their orbits in a magnetic field, in our DFT code, in which at least one calculation stopped for want of memory: 33 s on 16 vCPUs (Intel Xeon).", "LAK Fermi sheets at 295 K, with their orbits in a magnetic field, in our DFT code (6 atoms): 82 s on 16 vCPUs (Intel Xeon).", "HSE06 Fermi sheets at 295 K, with their orbits in a magnetic field, in our DFT code, in which at least one calculation stopped for want of memory: 55 s on 16 vCPUs (AMD EPYC).", "HSE06 Fermi sheets at 295 K, with their orbits in a magnetic field, in our DFT code (6 atoms): 121 s on 16 vCPUs (Intel Xeon).", "r²SCAN with spin–orbit coupling Fermi sheets at 295 K, with their orbits in a magnetic field, in our DFT code, in which at least one calculation stopped for want of memory: 251 s on 16 vCPUs (AMD EPYC 9755).", "r²SCAN with spin–orbit coupling Fermi sheets at 295 K, with their orbits in a magnetic field, in our DFT code (6 atoms): 54 s on 16 vCPUs (AMD EPYC).", "r²SCAN Fermi sheets at 295 K, for the sum over their triangles, in our DFT code (6 atoms): 495 s on 16 vCPUs (Intel Xeon).", "PBEsol Fermi sheets at 295 K, for the sum over their triangles, in our DFT code (6 atoms): 31 s on 16 vCPUs (Intel Xeon).", "LAK Fermi sheets at 295 K, for the sum over their triangles, in our DFT code (6 atoms): 22 s on 16 vCPUs (AMD EPYC).", "HSE06 Fermi sheets at 295 K, for the sum over their triangles, in our DFT code (6 atoms): 84 s on 16 vCPUs (Intel Xeon).", "r²SCAN with spin–orbit coupling Fermi sheets at 295 K, for the sum over their triangles, in our DFT code (6 atoms): 140 s on 16 vCPUs (Intel Xeon)."]}